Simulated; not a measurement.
{"formula": "ReI3", "space_group": "P2_1/m", "property": "point defect", "of": {"defect": "Se on I's site", "site": ["I", "2e", 0.4613, 0.25, 0.5634]}, "method": {"name": "r²SCAN+rVV10 supercell at one k-point, searched from several starting structures in PBEsol, corrected for its size, and set against HSE06's band edges", "program": "VASP 6.6.1, with our DFT code for the band edges and the permittivity, our DFT code for the search for higher spins, and pydefect 0.10.1 for the correction", "known_error": "Twenty-four acceptors' levels were 0.26 eV from measured ones on average, and mostly too deep; formation energies were 0.5 eV off for Schottky and Frenkel pairs, nearly all in halides, and a like calculation of neutral oxygen vacancies was 0.8 eV off."}, "notes": ["Only the nearest neighbours are listed, so longer bonds may be left out."], "caution": "Some of these results are doubtful; see the notes after them.", "values": {"host_band_gap_eV": 1.33, "stable_charges": null, "transition_levels": [{"charges": "+1/0", "above_valence_band_eV": null, "below_conduction_band_eV": null}, {"charges": "0/-1", "above_valence_band_eV": 0.94, "below_conduction_band_eV": 0.39}], "formation_energy_with_fermi_level_at_valence_band_top_eV": {"+1": null, "0": 1.78, "-1": 2.73}, "formation_energy_with_fermi_level_in_mid_gap_eV": 1.78, "growth_for_these_energies": {"chemical_potentials_from_elements_at_0_K_eV": {"Se": -1.25, "I": -0.1}, "in_equilibrium_with": ["elemental Re", "solid Re₃Se₂I₅ (structure by analogy)"]}, "unpaired_electrons": {"+1": null, "0": 1, "-1": 0}, "capture_of_a_carrier": {"charge_before": -1, "captures": "hole", "zero_phonon_line_eV": 0.94, "relaxation_energy_eV": 0.06, "mean_phonon_energy_meV": null, "huang_rhys_factor": null, "classical_barrier_to_nonradiative_capture_eV": null, "emission_peak_if_radiative_eV": 0.88, "emission_width_at_300_K_eV": 0.13}}, "structure": {"cell": {"a": 8.826, "b": 11.366, "c": 9.31, "beta": 109.68}, "sites": [["Re", "2e", 0.1743, 0.25, 0.364], ["Re", "4f", 0.1697, 0.1411, 0.1385], ["I", "2e", 0.1546, 0.25, 0.8694], ["I", "2e", 0.4613, 0.25, 0.5634], ["I", "2e", 0.8909, 0.25, 0.3932], ["I", "4f", 0.1535, 0.5907, 0.9832], ["I", "4f", 0.1719, 0.0082, 0.3868], ["I", "4f", 0.4758, 0.0899, 0.1947]], "relaxed_in": "r²SCAN+rVV10", "starting_structure": "a calculated one from the Materials Project"}, "ground_state": {"method": "r²SCAN+rVV10", "program": "our DFT code", "energy_above_hull_meV_per_atom": 0, "magnetic_order": "none"}, "notes_on_the_results": {"notes": ["Charges from +1 to −1 were calculated, in a supercell of 48 atoms whose images lie 10.5 Å apart. There, at one mean-value k-point, away from Γ, VASP relaxed ten defect structures with PBEsol, and then, with r²SCAN+rVV10, the best at each charge that the defect held. A relaxation stops, often at its first step in the second functional, once it is predicted to gain under 4 meV more in the first or 8 meV in the second, and that gain is counted. One that runs out of steps may have up to 50 meV left. The size correction (after Kumagai and Oba) uses a static permittivity of 6.1 to 7.9 by axis. Of three sites it is on the one that is lowest at a charge of −1, by 0.01 and 0.20 eV in PBEsol. Its other charges were started only there, and on another site its levels may differ. Of the six sites that I has, only three were calculated.", "Aligned by the mean electrostatic potential, HSE06's valence-band top lies 0.36 eV below r²SCAN+rVV10's, and its conduction-band bottom 0.03 eV above r²SCAN+rVV10's, whose gap is 0.94 eV with the supercell's settings. These values leave out spin–orbit coupling, which narrows the ground state's gap by 0.05 eV. Unless it is said below, a deep level stays put while those edges move, so its depth changes by that edge's shift.", "At a charge of −1, it has 1 Re at 2.27 Å, where I had 1 Re at 2.59 Å, and lies 0.3 Å off the site. At a charge of 0, with one unpaired electron and 65% of the atoms' spin on two Re and one Se, it has 1 Re at 2.26 Å, where I had 1 Re at 2.59 Å, and lies 0.3 Å off the site. At a charge of +1, it has 1 Re at 2.24 Å, where I had 1 Re at 2.59 Å.", "By these energies the crystal can't form from I₂ at 1000 K and 1 bar (−1.06 eV for I), so the growth that needs the least of that gas is taken, whether or not it is the best.", "Where a closed shell's last filled and first empty orbitals lay close in energy and were at least partly localised, our DFT code relaxed it in r²SCAN+rVV10 both without spin and as a triplet. For the charge of +1, where they lay 0.11 eV apart, the triplet was then relaxed in VASP too, and there it lies no higher or lower than the closed shell. So the spin at +1 is unsure in r²SCAN+rVV10. For the charge of −1, where they lay 0.45 eV apart, the triplet lies 0.46 eV higher than the closed shell once the spread carriers have moved with the band edges (0.43 eV higher before). No state with opposed spins and no net moment was sought.", "At a charge of −1 the defect can capture a hole from the valence-band top, which frees 0.94 eV. The atoms then move, by 1.6 amu^½ Å in mass-weighted distance, and give 0.06 eV to phonons, so the emission peaks at 0.88 eV. They relax too little within the cell for the phonons' energy to be told from noise, but by a classical estimate the band is 0.13 eV wide at half its height at 300 K. As it came, that energy is 17 meV, for a Huang–Rhys factor of 3.4, which is only for information. The two states' parabolas cross 3.4 eV up, which is the classical barrier to capture without light. Any error in HSE06's gap passes into these energies. With so little relaxation the barrier can't be told from noise either. In our tests in GaN, this method's emission peaks were 0.15 to 0.9 eV too low.", "This method gives each carrier all of its band edge's move from r²SCAN to HSE06, or none of it, though a carrier may really take a part. Carriers that several atoms near the defect share are given none, which may leave the calculated state too low at a charge of +1 and 0. So the energy at a charge of +1 turns on that, and isn't settled. That leaves the list of stable charges and the level (+1/0) unsettled.", "These numbers aren't settled, and are only for information. The charges that came out stable are +1, 0 and −1. With the Fermi level at the valence-band top, the formation energy came out at 1.58 eV at a charge of +1. Counted from the valence-band top, the runs put the level (+1/0) at 0.20 eV.", "The remaining notes are on the crystal's structure and ground state.", "At its size, the gap in r²SCAN+rVV10 is typically 20 to 40% too narrow, by our tests, and can be under half the real one."]}, "run_times": {"this_property": ["Our DFT code, r²SCAN single point (24 atoms, 12 k-points): 35 s on 4 vCPUs (AMD EPYC).", "Our DFT code, r²SCAN single point (24 atoms, 48 k-points): 25 s on 16 vCPUs (AMD EPYC).", "Our DFT code, r²SCAN single point with band energies, 3 runs (24 atoms): from 20 s (24 k-points, bands at 4 k-points) to 80 s (36 k-points, bands at 71 k-points) on 16 vCPUs (AMD EPYC), summing to 2.1 min.", "Our DFT code, HSE06 single point with band energies (24 atoms, 8 k-points, bands at 3 k-points): 5.8 min on 32 vCPUs (AMD EPYC).", "Our DFT code, HSE06 single point (24 atoms, 8 k-points): 5.7 min on 32 vCPUs (AMD EPYC).", "Our DFT code, r²SCAN DFPT Γ-point phonons, permittivity and Born charges with their ground state (24 atoms, 36 k-points, further k-points of its own for the field's response): 5.8 min on 16 vCPUs (AMD EPYC).", "pydefect, finite-size charge corrections, 14 runs: 2 to 5 s each on 4 vCPUs (AMD EPYC), summing to 39 s.", "Our DFT code, r²SCAN+rVV10 relaxation of a supercell's atoms, to compare its spins, 4 runs (48 atoms, 1 k-point): from 5.1 min (5 steps) to 23 min (spin-polarised, 7 steps) on 4 vCPUs (Intel Xeon), summing to 54 min.", "Its runs, timed or not, include those on the perfect crystal, and any on an element, but not those behind its hull of competing phases."]}}